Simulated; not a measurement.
{"formula": "HgTe", "space_group": "F-43m", "property": "the elastic constants, and the bulk, shear and Young's moduli, in a hybrid", "method": {"name": "small strains in a hybrid, starting from the crystal as relaxed in B3LYP", "program": "dft", "run_in": "B3LYP", "as_run": ["The DFT code strained the relaxed crystal in B3LYP. Its stresses are corrected for a coarse k-mesh by runs of r²SCAN. r²SCAN has next to no gap there, so that correction is rough. With unscreened exchange a metal's shear constants may be further off."], "in_general": "The crystal is strained slightly along each independent direction, in the hybrid that relaxed it and its own magnetic order. Each cell's atoms are relaxed on a coarse k-mesh, and r²SCAN's change of stress on a fine one corrects for that, except in a magnetic or correlated insulator, or where a strain nearly closes r²SCAN's gap. The moduli are Hill's means at 0 K. The DFT code relaxes the crystal and each strained cell's atoms, and gives the stresses. Our own scripts combine them and fit the constants."}, "caution": "Some of these results are doubtful; see the notes after them.", "values": {"bulk_modulus_in_GPa": 33, "shear_modulus_in_GPa": 14, "Young's_modulus_in_GPa": 38}, "structure": {"cell": {"a": 6.709}, "sites": [["Hg", "4a", 0, 0, 0], ["Te", "4c", 0.25, 0.25, 0.25]], "relaxed_in": "B3LYP", "starting_structure": "a measured one from the Crystallography Open Database"}, "notes_on_the_results": {"notes": ["The DFT code strained the relaxed crystal in B3LYP. Its stresses are corrected for a coarse k-mesh by runs of r²SCAN. r²SCAN has next to no gap there, so that correction is rough. With unscreened exchange a metal's shear constants may be further off.", "Elastic constants in GPa (atoms relaxed under strains of about 2%): C₁₁ = 44.7, C₁₂ = 27.7, C₄₄ = 20.5.", "A polycrystal, by Hill's mean: bulk modulus 33.4 GPa, shear modulus 14.4 GPa, Young's modulus 37.8 GPa, Poisson's ratio 0.31.", "With 1,000 k-points on the coarse mesh in place of 729, the bulk and shear moduli are 33.4 and 14.4 GPa, and single strains' stiffnesses move by up to 1%.", "Held at the hybrid's lattice and not its own, and with its atoms relaxed, r²SCAN gives a bulk modulus of 28.8 GPa and a shear modulus of 14.0 GPa."], "on_the_method": {"caveats": ["With 1,000 k-points on the coarse mesh in place of 729, the bulk and shear moduli are 33.4 and 14.4 GPa, and single strains' stiffnesses move by up to 1%."]}}, "run_times": {"this_calculation": ["r²SCAN relaxation in a fixed cell for the elastic constants (2 atoms, 17×17×17 k-mesh, 1 step): 10 s on 4 vCPUs (AMD EPYC).", "r²SCAN relaxation in a fixed cell for the elastic constants, 2 runs (2 atoms, 17×17×17 k-mesh, 3 steps): 31 s to 1.7 min each on 16 vCPUs.", "B3LYP relaxation in a fixed cell for the elastic constants, 2 runs (2 atoms, 9×9×9 k-mesh, 2 steps): 2.6 to 2.9 min each on 16 vCPUs (Intel Xeon).", "r²SCAN single point for the elastic constants, 6 runs (2 atoms): from 5 s (9×9×9 k-mesh) to 23 s (17×17×17 k-mesh) on 4 vCPUs, summing to 69 s.", "B3LYP single point for the elastic constants, 2 runs (2 atoms, 10×10×10 k-mesh): 2.4 to 3.0 min each on 16 vCPUs (Intel Xeon).", "Together these used 3.6 vCPU-hours."]}}